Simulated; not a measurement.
{"formula": "ScSn2", "space_group": "I4_1/amd", "property": "orbital make-up of the electronic states", "method": {"name": "r²SCAN, with Löwdin's projections of the states", "program": "our DFT code", "known_error": "In our tests on 61 crystals, our DFT code and VASP agreed within 0.05 eV on a centre and 1 point on a share nine times in ten, but another choice of orbitals often changes a share by 10 to 60% of itself, and typically moves a centre by 0.1 eV, or by 0.3 for an early metal's d and 0.7 for a metal's p."}, "notes": ["Our DFT code projects the states on free atoms' orbitals, made orthogonal by Löwdin's method, and our own script averages over energy, so counts and shares are approximate.", "A shell's centre is the mean energy of the middle 80% of its filled states, over all its element's atoms, and its marks are the means around their 10% and 90% points. Its count includes its share of the bonds, so a formally empty shell has one too.", "Energies are from the Fermi level, and states are counted down to −17 eV. A shell may have gaps between its marks, so its centre is a mean and needn't be a level. Weight in a distant band can pull a mark far out, and the centre too.", "Densities of states are of both spins, and are converged to about 5%, except beside narrow peaks and in dips. Those at the Fermi level are averaged over about 0.1 eV, so beside a steep edge they take in its tail.", "The rest of the states lies in shells that aren't named, such as most elements' outer s, or in no orbital, as between the atoms. Most metals' empty p shells aren't projected on, so their neighbours' counts and shares take in part of that weight.", "The d shell of Sc is wide enough to take in part of the neighbours' states, so its weight in the filled states and at the Fermi level can be too high.", "These states are calculated without spin–orbit coupling, which would split Sn 5p."], "values": {"filled_shells": {"Sc 3d": {"electrons_per_atom": 2.0, "centre_eV": -1.64, "lower_mark_eV": -5.7, "upper_mark_eV": -0.3}, "Sn 5s": {"electrons_per_atom": 1.5, "centre_eV": -7.27, "lower_mark_eV": -10.0, "upper_mark_eV": -2.6}, "Sn 5p": {"electrons_per_atom": 2.8, "centre_eV": -3.02, "lower_mark_eV": -7.7, "upper_mark_eV": -0.8}}, "states_at_the_fermi_level_per_eV_per_atom": 0.47, "mean_states_per_eV_per_atom_in_ranges_from_the_fermi_level": {"−1.5 to 0 eV": 0.59, "−0.3 to 0 eV": 0.46, "0 to 0.3 eV": 0.42, "0 to 1.5 eV": 0.47}, "shares_at_the_fermi_level_percent": {"Sc 3d": 49, "Sn 5p": 40, "Sn 5s": 7, "the rest": 4}, "states_at_the_fermi_level_per_eV_per_atom_of_its_element": {"Sc 3d": 0.7, "Sn 5s": 0.053, "Sn 5p": 0.28}}, "structure": {"origin_choice": 2, "cell": {"a": 4.241, "c": 31.386}, "sites": [["Sc", "8e", 0, 0.25, 0.0491], ["Sn", "4a", 0, 0.75, 0.125], ["Sn", "4b", 0, 0.25, 0.375], ["Sn", "8e", 0, 0.25, 0.2174]], "relaxed_in": "r²SCAN", "starting_structure": "a measured one from the Crystallography Open Database"}, "ground_state": {"method": "r²SCAN", "program": "our DFT code", "energy_above_hull_meV_per_atom": 0, "magnetic_order": "none"}, "notes_on_the_results": {"notes": ["Within 1.5 eV of the Fermi level the density of states, per eV and atom and averaged over about 0.1 eV, is highest (0.78) at the upper end of that range. Within 1.5 eV of the Fermi level it is lowest (0.31) at +0.80 eV."]}, "run_times": {"this_property": ["Our DFT code, r²SCAN single point with density of states (12 atoms, 9×9×9 k-mesh, 16×16×16 k-mesh for the density of states): 39 s on 16 vCPUs (AMD EPYC)."]}}